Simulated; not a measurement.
{"formula": "SrAu2(SO4)4", "space_group": "Fddd", "property": "electronic permittivity and Born charges", "method": {"name": "HSE06 perturbation theory, with the ions held, on the structure from r²SCAN", "program": "dft", "known_error": "In our tests of HSE06 on 19 crystals without moments, the electronic permittivity was typically 2% from the measured one, and at worst 35% too low."}, "notes": ["The indices and the reflectance, at normal incidence, hold well below the gap and above the vibrations, and the polarisability is by Clausius and Mossotti's relation. A single permittivity is a mean over directions, and the single index and the reflectance follow from the mean electronic permittivity. The principal indices are listed lowest first, and the birefringence is their spread.", "Tensors have x along a and y in the plane of a and b, and a Born tensor is that of the atom at its site's listed position, with a row for each direction of the field. An element's sites are numbered in the structure's order.", "The structure's stability wasn't tested in HSE06.", "The values leave out spin–orbit coupling.", "The remaining notes are on the crystal's structure and ground state.", "In our tests on compounds of Rh, Ir, Pd, Pt or Au with oxygen or a halogen, the gap in r²SCAN was typically 30 to 50% narrower than HSE06's, which may itself be too wide."], "structure": {"origin_choice": 2, "cell": {"a": 9.839, "b": 15.754, "c": 19.2}, "sites": [["Sr", "8a", 0.125, 0.125, 0.125], ["Au", "16d", 0.5, 0.5, 0.5], ["S", "32h", 0.0483, 0.3054, 0.9897], ["O", "32h", 0.0268, 0.3674, 0.7127], ["O", "32h", 0.0734, 0.0134, 0.2127], ["O", "32h", 0.0831, 0.0383, 0.6992], ["O", "32h", 0.1011, 0.3224, 0.3127]], "relaxed_in": "r²SCAN", "starting_structure": "a calculated one from the Materials Cloud three-dimensional crystals database, as copied in the data set Massive Atomic Diversity"}, "values": {"electronic_permittivity": 2.75, "refractive_index": 1.66, "principal_refractive_indices": [1.45, 1.707, 1.798], "birefringence": 0.348, "reflectance_below_the_gap": 0.061, "electronic_polarisability_Å3_per_formula_unit": 32.7, "electronic_permittivity_tensor": [[2.91, 0, 0], [0, 3.23, 0], [0, 0, 2.1]], "born_charges_e": [{"site": "Sr", "mean": 3.21, "tensor": [[3.44, 0, 0], [0, 3.2, 0], [0, 0, 3.0]]}, {"site": "Au", "mean": 2.29, "tensor": [[2.47, 0.85, 0.82], [0.84, 3.45, -0.07], [0.48, 0.01, 0.95]]}, {"site": "S", "mean": 3.67, "tensor": [[4.08, 0.27, 1.31], [0.46, 4.5, 2.12], [-0.4, -0.43, 2.42]]}, {"site": "O1", "mean": -1.37, "tensor": [[-0.57, 0.17, 0.13], [-0.25, -2.92, -1.06], [-0.08, -0.1, -0.61]]}, {"site": "O2", "mean": -1.5, "tensor": [[-1.16, -0.4, 0.54], [-0.2, -2.11, 0.49], [0.11, 0.72, -1.22]]}, {"site": "O3", "mean": -1.36, "tensor": [[-2.54, 0.59, 0.59], [1.1, -0.93, -0.39], [-0.11, 0.09, -0.59]]}, {"site": "O4", "mean": -1.39, "tensor": [[-1.9, 0.28, 0.46], [0.17, -1.05, 0.25], [0.68, -0.23, -1.22]]}]}, "ground_state": {"method": "r²SCAN", "program": "dft", "energy_above_hull_meV_per_atom": 0, "magnetic_order": "none"}, "run_times": {"this_property": ["HSE06 single point (46 atoms, 9 k-points): 38 s on 16 vCPUs (AMD EPYC).", "HSE06 DFPT permittivity and Born charges with their ground state (46 atoms, 9 k-points, further k-points of its own for the field's response): 2.0 min on 32 vCPUs (AMD EPYC).", "Together these used 75 vCPU-minutes."]}}